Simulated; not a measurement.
{"material": "amorphous SiO₂/largely crystalline HfO₂ with an oxide layer of 75% Mg and 25% Sr", "family": "dipole layers between amorphous silica and largely crystalline hafnia", "design": {"dopant": "Sr", "codopant": "Mg", "share": 75}, "added_cations_1e14_per_cm2": {"Mg": 5.44, "Sr": 1.81}, "method": "Learned potentials made this structure. NEP89 quenched the two films, and PET-MAD relaxed them, and then, with every mass set to 25 u, melted the middle of the stack at 5000 K, held it at 3200 K for 4.5 ps, cooled it to 1400 K in 9 ps and then to 100 K, and relaxed it. r²SCAN at 500 eV (PAW, Γ point, dipole correction) then relaxed it for up to 12 steps, towards 0.12 eV/Å. Atoms tagged 0 stayed where the potentials put them, and those tagged 2 moved as one body. The undoped stacks' and crystalline oxides' values were calculated beforehand in the DFT code, with the same PAW files. A threshold shift is the vacuum step of a blank, which is the same stack with a layer of HfO₂, less this stack's.", "check_against_measurements": "This method missed its check: for six elements, differences between mean shifts were 0.32 V off, where 0.25 was allowed and predicting no change gives 0.44. That supports a large change's direction, and not its size. The other quantities are unchecked. Measured with Sr alone, in other stacks: the most negative of five caps of unknown dose (Kirsch et al., Applied Physics Letters, 2008), whose shifts were 0.25 to 0.6 V in size (Sivasubramani et al., VLSI Symposium 2007).", "limits": "There is no silicon channel, gate metal or fixed charge, and the layer was put at the interface by hand. The potentials have no explicit long-range electrostatics. PET-MAD's energies favour large dipoles more than r²SCAN's do, so it probably exaggerates differences between layers. The slab's free faces can set its gap. The melt's height is fixed by an assumed volume for each oxide, which the added thickness mostly repeats.", "note": "This is one small glass. Its step scatters from glass to glass by 0.6 to 1.2 V, depending on the layer, so only the mean of many is a prediction. A state's shares are as the DFT code divides it among the atoms, and another division would give other shares.", "zero_of_the_shifts": "The blank only adds HfO₂ to HfO₂, which should shift nothing, yet its vacuum step lies 0.26 ± 0.05 V from that of the stack with no layer, for an unknown cause. So the zero of these shifts is unsure by about that much, and those from the blank were mostly more negative than the measured ones.", "threshold_shift_of_all_cells_V": {"mean": -0.595, "standard_error": 0.08, "cells": 128, "mean_from_the_stack_with_no_layer": -0.33}, "r2SCAN": {"vacuum_step_hafnia_less_silica_eV": -0.675, "slab_gap_eV": 4.19, "highest_filled_state_shares": {"O": 0.94, "Si": 0.0, "Hf": 0.05, "Sr": 0.0, "Mg": 0.0}, "lowest_empty_state_shares": {"O": 0.64, "Si": 0.12, "Hf": 0.11, "Sr": 0.06, "Mg": 0.07}, "threshold_shift_V": -0.787, "largest_force_left_eV_per_angstrom": 0.078, "dopants": {"Mg": {"effective_coordination_number": 4.21, "oxygen_bond_angstrom": 2.009, "share_of_its_oxygens_on_Si": 0.5, "share_of_its_oxygens_on_Hf": 0.77}, "Sr": {"effective_coordination_number": 4.01, "oxygen_bond_angstrom": 2.515, "share_of_its_oxygens_on_Si": 0.5, "share_of_its_oxygens_on_Hf": 0.7}}, "Si_O_Si_bridges": 40, "oxygens_on_one_Si": 16, "O_O_bonds": 0}, "structure_from_the_learned_potentials": {"cell_angstrom": [10.5, 10.5, 28.0], "elements": "O Si O O O O O O O O O O O Si Si Si O O Si Si O O O O Si Si O Si Si O Si O Si O O O O Si O Si Si O O O Si O O O O O Si O O O O O O O Si O Si O Si O O Si Si Si Si O O O Hf O O Hf Hf O O O O O O O O O O O O Hf O O O Hf O Hf O O O O O O Hf O Hf O O Hf Hf Hf O O Hf O O O Hf Hf O O O O Hf O Hf Hf O Hf O Hf O Hf O O Hf Hf O O O Hf O O O Hf Sr O Mg Sr O O Mg Mg Mg O O O O Mg Mg O", "tags": "0110011100010000110011011111000110010011100000101001011000011110001100111112112222211121222111121121222111221121222211221121212211222112221112121111111111111111", "positions_angstrom": [[9.02, 7.674, 5.899], [9.892, 7.495, 11.241], [3.379, 7.432, 10.444], [6.569, 7.898, 8.508], [5.704, 0.952, 7.55], [2.883, 7.94, 12.978], [7.343, 4.998, 11.854], [2.375, 1.656, 9.695], [7.184, 9.766, 5.961], [5.627, 4.313, 5.333], [6.888, 3.154, 7.217], [1.824, 3.062, 11.962], [9.786, 10.264, 5.858], [10.114, 6.482, 6.237], [3.222, 9.884, 6.179], [6.782, 3.162, 5.589], [9.658, 6.093, 12.047], [8.77, 1.469, 17.56], [4.653, 4.762, 6.598], [9.652, 3.538, 5.873], [5.563, 5.771, 10.063], [0.402, 1.295, 15.75], [3.261, 10.345, 7.731], [5.605, 2.513, 9.656], [5.772, 5.211, 11.536], [2.062, 7.835, 9.589], [1.9, 9.457, 9.574], [1.186, 10.384, 15.609], [9.175, 4.836, 8.495], [6.327, 1.685, 5.098], [5.993, 0.391, 6.026], [7.516, 10.01, 10.18], [4.07, 7.72, 11.868], [0.166, 2.249, 5.732], [3.303, 5.57, 6.174], [9.31, 3.476, 12.632], [5.41, 5.811, 7.564], [2.508, 6.942, 6.591], [5.026, 9.016, 11.634], [5.244, 2.178, 11.209], [7.813, 8.768, 9.266], [2.224, 7.022, 8.183], [3.272, 8.268, 6.098], [9.987, 6.098, 7.829], [8.67, 9.215, 6.389], [1.891, 0.118, 5.557], [8.669, 7.682, 10.188], [4.352, 3.371, 7.435], [6.316, 1.114, 11.83], [10.084, 5.055, 5.426], [0.534, 0.724, 6.261], [9.459, 4.316, 10.062], [1.067, 7.062, 5.879], [1.31, 0.446, 11.788], [5.089, 3.724, 11.899], [8.748, 9.251, 8.011], [8.274, 3.358, 5.017], [9.363, 3.619, 7.456], [5.638, 2.512, 8.023], [3.864, 1.499, 11.699], [5.973, 10.082, 12.447], [4.885, 6.314, 12.377], [8.976, 4.691, 11.613], [4.597, 10.316, 5.458], [0.81, 0.624, 7.89], [6.348, 6.304, 8.764], [2.235, 1.672, 11.353], [3.944, 3.757, 16.123], [2.168, 0.381, 8.78], [7.698, 5.417, 8.759], [5.2, 10.393, 13.843], [0.766, 7.317, 10.402], [0.683, 7.782, 17.625], [7.394, 9.017, 19.237], [4.994, 7.585, 14.741], [1.996, 0.928, 22.55], [2.223, 10.49, 18.943], [0.202, 3.878, 19.02], [3.745, 7.326, 22.982], [3.745, 10.133, 22.922], [7.244, 10.135, 22.93], [7.247, 2.077, 22.981], [3.746, 4.884, 22.928], [5.93, 8.448, 17.254], [7.172, 3.566, 19.35], [1.622, 6.891, 15.94], [8.986, 4.93, 20.974], [9.669, 6.614, 18.027], [8.994, 7.652, 21.166], [8.995, 0.93, 22.552], [5.494, 10.178, 20.969], [7.235, 9.239, 13.026], [1.936, 6.567, 18.561], [5.398, 9.863, 18.63], [0.449, 9.025, 19.343], [1.996, 6.178, 22.555], [7.318, 5.825, 17.629], [0.305, 9.203, 14.88], [8.984, 10.179, 20.968], [7.654, 2.817, 15.156], [7.243, 4.886, 22.936], [5.494, 4.93, 20.973], [5.497, 0.929, 22.554], [3.718, 3.717, 19.374], [5.436, 2.722, 18.95], [5.255, 3.113, 16.951], [3.745, 2.074, 22.98], [0.246, 3.515, 21.454], [8.918, 9.364, 14.164], [2.01, 4.697, 18.87], [1.993, 4.926, 20.972], [9.312, 0.711, 13.513], [3.747, 8.764, 21.451], [1.996, 2.4, 21.163], [5.496, 7.651, 21.169], [1.993, 10.175, 20.967], [3.194, 6.729, 14.717], [7.054, 1.464, 16.529], [0.243, 10.134, 22.92], [0.246, 7.326, 22.98], [3.682, 8.996, 19.296], [0.525, 1.08, 18.796], [0.246, 8.763, 21.45], [2.498, 3.951, 16.923], [7.246, 3.52, 21.457], [9.321, 10.436, 18.829], [7.247, 7.328, 22.983], [3.746, 3.515, 21.454], [9.421, 9.122, 17.356], [6.051, 9.092, 15.311], [0.247, 2.075, 22.979], [8.994, 6.18, 22.558], [5.498, 2.402, 21.168], [2.31, 5.145, 14.0], [7.872, 7.692, 17.577], [5.497, 6.179, 22.558], [8.996, 2.403, 21.166], [0.244, 4.884, 22.925], [5.257, 0.233, 16.428], [9.482, 2.517, 14.433], [3.924, 1.034, 18.794], [1.996, 7.649, 21.165], [1.748, 9.749, 17.038], [7.245, 8.769, 21.454], [6.792, 5.388, 15.402], [3.77, 2.787, 14.831], [1.474, 9.448, 13.028], [9.328, 0.749, 11.116], [7.836, 7.852, 15.436], [2.403, 10.476, 14.562], [4.015, 0.879, 14.956], [3.164, 3.676, 13.143], [1.174, 4.935, 15.583], [4.393, 5.245, 15.678], [10.204, 3.784, 15.802], [7.716, 10.435, 15.486], [10.021, 8.694, 12.347], [8.692, 4.946, 18.884], [0.003, 2.472, 17.415], [6.52, 1.062, 18.55]]}, "structure_after_r2SCAN": {"cell_angstrom": [10.5, 10.5, 28.0], "elements": "O Si O O O O O O O O O O O Si Si Si O O Si Si O O O O Si Si O Si Si O Si O Si O O O O Si O Si Si O O O Si O O O O O Si O O O O O O O Si O Si O Si O O Si Si Si Si O O O Hf O O Hf Hf O O O O O O O O O O O O Hf O O O Hf O Hf O O O O O O Hf O Hf O O Hf Hf Hf O O Hf O O O Hf Hf O O O O Hf O Hf Hf O Hf O Hf O Hf O O Hf Hf O O O Hf O O O Hf Sr O Mg Sr O O Mg Mg Mg O O O O Mg Mg O", "tags": "0110011100010000110011011111000110010011100000101001011000011110001100111112112222211121222111121121222111221121222211221121212211222112221112121111111111111111", "positions_angstrom": [[9.02, 7.674, 5.899], [9.986, 7.611, 11.237], [3.506, 7.555, 10.37], [6.569, 7.898, 8.508], [5.704, 0.952, 7.55], [3.086, 8.211, 12.865], [7.434, 5.118, 11.826], [2.487, 1.702, 9.593], [7.184, 9.766, 5.961], [5.627, 4.313, 5.333], [6.888, 3.154, 7.217], [2.007, 3.251, 11.79], [9.786, 10.264, 5.858], [10.114, 6.482, 6.237], [3.222, 9.884, 6.179], [6.782, 3.162, 5.589], [9.719, 6.23, 12.066], [9.058, 1.897, 17.295], [4.653, 4.762, 6.598], [9.652, 3.538, 5.873], [5.574, 5.802, 10.067], [0.692, 1.687, 15.55], [3.261, 10.345, 7.731], [5.676, 2.624, 9.632], [5.858, 5.321, 11.549], [2.12, 7.856, 9.583], [1.891, 9.474, 9.579], [1.474, 10.777, 15.417], [9.175, 4.836, 8.495], [6.327, 1.685, 5.098], [5.993, 0.391, 6.026], [7.502, 10.033, 10.187], [4.243, 7.896, 11.764], [0.166, 2.249, 5.732], [3.303, 5.57, 6.174], [9.482, 3.625, 12.543], [5.41, 5.811, 7.564], [2.508, 6.942, 6.591], [5.266, 9.121, 11.516], [5.352, 2.304, 11.189], [7.815, 8.784, 9.272], [2.224, 7.022, 8.183], [3.272, 8.268, 6.098], [9.987, 6.098, 7.829], [8.67, 9.215, 6.389], [1.891, 0.118, 5.557], [8.742, 7.757, 10.192], [4.352, 3.371, 7.435], [6.505, 1.298, 11.73], [10.084, 5.055, 5.426], [0.534, 0.724, 6.261], [9.523, 4.402, 10.048], [1.067, 7.062, 5.879], [1.386, 0.639, 11.676], [5.181, 3.84, 11.894], [8.748, 9.251, 8.011], [8.274, 3.358, 5.017], [9.363, 3.619, 7.456], [5.638, 2.512, 8.023], [3.985, 1.578, 11.617], [6.226, 10.218, 12.284], [5.011, 6.485, 12.357], [9.065, 4.834, 11.583], [4.597, 10.316, 5.458], [0.81, 0.624, 7.89], [6.348, 6.304, 8.764], [2.367, 1.821, 11.247], [4.187, 4.076, 15.937], [2.168, 0.381, 8.78], [7.698, 5.417, 8.759], [5.434, 10.589, 13.67], [0.849, 7.318, 10.41], [1.024, 8.255, 17.449], [7.756, 9.551, 19.059], [5.222, 7.904, 14.673], [2.35, 1.501, 22.357], [2.535, 11.022, 18.75], [0.543, 4.405, 18.825], [4.099, 7.9, 22.789], [4.099, 10.707, 22.73], [7.598, 10.709, 22.737], [7.601, 2.65, 22.788], [4.1, 5.458, 22.735], [6.237, 8.853, 17.168], [7.526, 4.062, 19.157], [1.88, 7.263, 15.771], [9.34, 5.504, 20.781], [10.02, 7.093, 17.889], [9.349, 8.226, 20.974], [9.349, 1.504, 22.36], [5.848, 10.752, 20.776], [7.492, 9.447, 12.942], [2.309, 7.075, 18.368], [5.701, 10.343, 18.46], [0.783, 9.546, 19.144], [2.35, 6.752, 22.362], [7.674, 6.263, 17.492], [0.582, 9.552, 14.759], [9.339, 10.753, 20.775], [7.848, 3.166, 14.968], [7.598, 5.46, 22.743], [5.849, 5.504, 20.78], [5.851, 1.503, 22.361], [4.091, 4.274, 19.177], [5.78, 3.226, 18.776], [5.53, 3.497, 16.753], [4.1, 2.648, 22.787], [0.601, 4.089, 21.262], [9.162, 9.641, 14.114], [2.364, 5.208, 18.685], [2.347, 5.5, 20.779], [9.516, 0.966, 13.411], [4.102, 9.338, 21.258], [2.351, 2.974, 20.97], [5.85, 8.225, 20.976], [2.347, 10.749, 20.774], [3.444, 7.004, 14.569], [7.278, 1.84, 16.346], [0.598, 10.708, 22.727], [0.601, 7.9, 22.787], [3.987, 9.521, 19.112], [0.827, 1.584, 18.589], [0.6, 9.337, 21.257], [2.76, 4.347, 16.753], [7.6, 4.094, 21.264], [9.627, 10.907, 18.613], [7.601, 7.902, 22.79], [4.101, 4.089, 21.261], [9.73, 9.573, 17.151], [6.29, 9.41, 15.202], [0.602, 2.649, 22.786], [9.348, 6.754, 22.365], [5.852, 2.976, 20.975], [2.477, 5.454, 13.849], [8.197, 8.131, 17.456], [5.851, 6.753, 22.365], [9.35, 2.977, 20.973], [0.599, 5.458, 22.732], [5.486, 0.596, 16.27], [9.696, 2.773, 14.348], [4.227, 1.558, 18.62], [2.35, 8.223, 20.972], [2.069, 10.203, 16.851], [7.599, 9.343, 21.261], [7.083, 5.734, 15.311], [3.953, 3.068, 14.689], [1.66, 9.672, 12.922], [9.38, 0.88, 11.049], [8.1, 8.187, 15.338], [2.647, 10.829, 14.325], [4.284, 1.171, 14.735], [3.244, 3.932, 13.034], [1.345, 5.328, 15.429], [4.669, 5.527, 15.421], [10.382, 4.172, 15.632], [7.933, 10.776, 15.354], [10.185, 8.846, 12.285], [9.082, 5.416, 18.714], [0.289, 2.945, 17.242], [6.819, 1.541, 18.363]]}, "run_times": ["melt and quench of 2 cells with the learned potential PET-MAD, 64 runs (160 atoms): 2,382 to 5,599 s each on 4 vCPUs (AMD EPYC, Intel Xeon).", "r²SCAN relaxation, 128 runs (160 atoms): 110 to 929 s each on 16 vCPUs (AMD EPYC, Intel Xeon).", "HSE06 single point, 4 runs (160 atoms): 426 to 671 s each on 16 vCPUs (AMD EPYC)."]}